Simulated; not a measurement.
{"formula": "CaPd5Sn", "space_group": "P4/mmm", "property": "relaxed structure and formation energy", "method": {"name": "r²SCAN", "program": "dft", "known_error": "On alloys and other crystals with few anions or none in our tests, it missed measured formation enthalpies by 0.05 eV per atom and volumes by 1.5% on average. Its competing phases and elements may have used any of our builds. Put on one zero, their energies agreed within 0.13 meV per atom in nine of ten, but about one magnetic run in fifty ended in another state."}, "notes": ["A learned potential took the relaxation's first steps, and DFT finished it. No distortion of lower symmetry was looked for, except any that an order of spins or orbitals brings, so the crystal may be unstable against one.", "The values with spin–orbit coupling rest on a further run, with no atom moved. All the others leave it out.", "The hull is built from a list of measured and predicted phases of these elements, in the same method. Most of those were relaxed by a learned potential and then loosely by DFT, which in a few left the potential's cell as it was.", "In our tests the cohesive energies of 22 transition metals missed by 0.4 eV per atom on average, and a compound carries its elements' errors in proportion.", "The states at the Fermi level are averaged over about 0.1 eV.", "A label such as Pd1 counts that element's sites, in the structure's order.", "The formation energy is relative to fcc Ca, fcc Pd (ferromagnetic in r²SCAN, unlike the real metal; the moments lower that metal by about 10 meV per Pd atom) and grey Sn.", "Our list of phases has no other structure of this formula, so none was compared.", "r²SCAN puts grey tin, the reference for Sn, about 0.1 eV per atom too far below white tin, the metal (against the real difference in Mehl et al., arXiv:2010.07168). So a metal's formation energy can be about 0.1 eV too high for each Sn atom, as our fit to measured intermetallics also finds, with a wide scatter. That changes its energy above the hull only where elemental Sn is a competing phase."], "structure": {"cell": {"a": 4.108, "c": 7.459}, "sites": [["Ca", "1a", 0, 0, 0], ["Pd", "1c", 0.5, 0.5, 0], ["Pd", "4i", 0, 0.5, 0.2776], ["Sn", "1d", 0.5, 0.5, 0.5]], "relaxed_in": "r²SCAN", "before_relaxation": {"source": "a calculated one from the Alexandria database", "space_group": "P4/mmm", "cell": {"a": 4.128, "c": 7.591}, "sites": [["Ca", "1a", 0, 0, 0], ["Pd", "1c", 0.5, 0.5, 0], ["Pd", "4i", 0, 0.5, 0.2775], ["Sn", "1d", 0.5, 0.5, 0.5]]}}, "values": {"formation_energy_eV_per_atom": -0.506, "energy_above_hull_meV_per_atom": 87, "cohesive_energy_eV_per_atom": 4.2, "band_gap_eV": 0.0, "states_at_fermi_level_per_eV_per_atom": 0.29, "unenhanced_sommerfeld_coefficient_mJ_per_K2_per_mol_of_atoms": 0.67, "density_g_per_cm3": 9.11, "volume_Å3_per_atom": 17.98, "magnetic_order": "none", "formation_energy_with_spin_orbit_eV_per_atom": -0.5, "band_gap_with_spin_orbit_eV": 0.0, "states_at_fermi_level_with_spin_orbit_per_eV_per_atom": 0.29, "dimensions_of_bonding": 3, "is_polar": false, "nearest_neighbours_Å": {"Pd–Sn": 2.64, "Ca–Pd": 2.9}, "neighbours": {"Ca": "12 Pd (4 at 2.90 and 8 at 2.92 Å) [cuboctahedron]", "Pd1": "4 Ca at 2.90 Å and 8 Pd at 2.92 Å [cuboctahedron]", "Pd2": "2 Sn at 2.64 Å (102° apart), 7 Pd (4 at 2.90, 2 at 2.92 and 1 at 3.32 Å) and 2 Ca at 2.92 Å", "Sn": "8 Pd at 2.64 Å [cube]"}, "lowest_mixture_of_other_formulas": [{"formula": "Pd3Sn", "space_group": "Pm-3m", "share_of_atoms": 0.571, "formation_energy_eV_per_atom": -0.5, "structure_is_from": "the Materials Project"}, {"formula": "CaPd2", "space_group": "Fd-3m", "share_of_atoms": 0.429, "formation_energy_eV_per_atom": -0.716, "structure_is_from": "the Materials Project"}], "energy_above_that_mixture_meV_per_atom": 87}, "notes_on_the_results": {"notes": ["No lower state came from starting with parallel spins.", "Its electrons could fill whole bands, but these overlap the next by at least 1.71 eV."]}, "run_times": {"relaxation_and_ground_state": ["The learned potential PET-MAD, first guess at the structure, which DFT may not use (7 atoms): 19 s on 4 vCPUs (AMD EPYC).", "r²SCAN single point, 5 runs (7 atoms): from 7 s (294 k-points, light settings) to 14 s (720 k-points) on 4 vCPUs (Intel Xeon), summing to 57 s.", "r²SCAN relaxation (7 atoms, 294 k-points, 5 steps): 16 s on 4 vCPUs (Intel Xeon).", "r²SCAN single point with band energies (7 atoms, 384 k-points, bands at 160 k-points): 18 s on 4 vCPUs (Intel Xeon).", "r²SCAN single point with density of states (7 atoms, 144 k-points, 1,152-point k-mesh for the density of states): 15 s on 4 vCPUs (Intel Xeon).", "r²SCAN+SOC single point with density of states (7 atoms, 144 k-points, 1,152-point k-mesh for the density of states): 22 s on 16 vCPUs (Intel Xeon).", "Together these used 14 vCPU-minutes."]}}